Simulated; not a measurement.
{"formula": "Y3Sb5O12", "space_group": "I-43m", "property": "refractive index and optical absorption", "method": {"name": "r²SCAN by independent particles, moved to HSE06's gap, without excitons, local fields, phonons or spin–orbit coupling", "program": "dft", "known_error": "In our tests on 54 crystals with direct gaps over 1.2 eV, it missed the refractive index measured below the gap by 3% on average, while Abbe numbers were about a quarter too high, and absorption near the edge was often only half the measured."}, "notes": ["If p, d or f levels of Sb form a band edge, spin–orbit coupling mixes them, which can brighten a weak or forbidden transition, though not one that parity forbids.", "Coordinates of k are in the reciprocal axes of the conventional cell.", "The remaining notes are on the crystal's structure and ground state.", "The gap in r²SCAN is typically 20 to 30% too narrow, by our tests."], "structure": {"cell": {"a": 10.788}, "sites": [["Y", "12d", 0.25, 0.5, 0], ["Sb", "8c", 0.2424, 0.2424, 0.2424], ["Sb", "12e", 0.2825, 0, 0], ["O", "24g", 0.0999, 0.0999, 0.3968], ["O", "24g", 0.1394, 0.1394, 0.6606]], "relaxed_in": "r²SCAN", "starting_structure": "a calculated one from the Materials Project"}, "values": {"refractive_index_at_long_wavelengths": 2.11, "electronic_permittivity": 4.47, "refractive_index_at_589_nm": 2.19, "abbe_number": 20, "onset_of_direct_absorption_at_1_per_μm_eV": 4.26, "onset_above_band_gap_eV": 0.02, "onset_of_direct_absorption_at_10_per_μm_eV": 4.27, "direct_absorption_at_589_nm_per_μm": 0, "efficiency_of_an_ideal_solar_cell_0.5_μm_thick_by_direct_absorption_percent": 0.0}, "ground_state": {"method": "r²SCAN", "program": "dft", "energy_above_hull_meV_per_atom": 0, "magnetic_order": "none"}, "notes_on_the_results": {"notes": ["Every transition is moved up by 0.63 eV, which makes the least direct gap 4.26 eV, as in HSE06. That is also its band gap, to within 0.02 eV.", "The transition across r²SCAN's least direct gap, at a point near k = (0.4, 0.4, 0.4), is weak: its Kane energy 2|p|²/m is 0.78 eV, as a mean over polarisations. The first transition at that point whose mean Kane energy is 1 eV or more lies 0.07 eV higher. But absorption is strong just above that gap, so the transition across the least direct gap doesn't describe the edge.", "Up to 11 eV, the mean ε₂, smoothed by 0.1 eV, has peaks of 4.5 at 4.5 eV, 5.0 at 5.5 eV, 4.9 at 6.6 eV and 5.2 at 7.8 eV.", "The onsets share the error of HSE06's gap. In our tests on crystals other than halides to which it gave 4 to 6 eV, HSE06 missed 14 measured band gaps by 0.4 eV on average, nearly always too narrow, and 28 edges of absorption by as much, either way."]}, "run_times": {"this_property": ["HSE06 single point with band energies (40 atoms, 2×2×2 k-mesh, bands at 3 k-points): 97 s on 16 vCPUs (Intel Xeon).", "r²SCAN single point with independent-particle optics (40 atoms, 3×3×3 k-mesh, 339 bands, k·p interpolation between the k-points): 2.0 min on 4 vCPUs (AMD EPYC).", "r²SCAN single point with independent-particle optics (40 atoms, 3×3×3 k-mesh, 1 k-point for the optics, 102 empty bands): 63 s on 4 vCPUs (AMD EPYC).", "Together these used 38 vCPU-minutes."]}}